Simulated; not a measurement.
{"property": "capture of carriers at a defect's level", "host": "β-Ga₂O₃", "formula": "Ga2O3", "space_group": "C2/m", "defect": "Be on a site of Ga next to a vacancy of O", "symbol": "Be_Ga–v_O", "level": "(0/-1)", "lies_on": "site 2 of Ga's 2 kinds (6 O at a mean 2.00 Å in the crystal) and site 3 of O's 3 kinds (3 Ga at a mean 1.87 Å in the crystal)", "method": "Every value is calculated by DFT, and not measured, in our plane-wave PAW DFT code. Each is under its method's name: the screened hybrid HSE06; DD-r²SCAN, which is r²SCAN with a share of 1/ε∞ = 0.265 of unscreened exact exchange; the middle-range hybrid HISS; or plain r²SCAN, whose gap is too narrow. The cell has 170 sites, on r²SCAN's lattice, with one mean-value k-point and smooth cutoffs centred on 510 eV (HSE06 and HISS) and 540 eV (DD-r²SCAN and r²SCAN). Each charge's start came from a search of many sites, shapes and spins in r²SCAN and HSE06, on an earlier build. HSE06 relaxed those starts. To find two states that a downhill path joins, one charge's structure is then given the other charge and relaxed. Each method relaxed both states at those spins, and followed each along the line through the minima, with closed shells kept unpolarised. Lower electronic states were searched for at both minima's structures, and not at the other points. The points take a looser SCF tolerance than the default, which moved a test's energy by under 0.2 meV. Where the carrier leaves its orbital on the defect, the difference of the two curves is extended as a straight line. Levels have Kumagai and Oba's correction (Phys. Rev. B 89, 195205), and count from that method's own band edges. The ions beyond the cell are added, as a second vibration that a point charge displaces, to the relaxation energies, Huang–Rhys factors, light, barriers and cross-sections. Cross-sections follow Alkauskas, Yan and Van de Walle (Phys. Rev. B 90, 075202), on each method's anharmonic curves. All take HSE06's electron–phonon coupling with the bands within 26 meV of the edge, uncorrected for the cell's charge, and a point charge's Sommerfeld factor at HSE06's harmonic mean mass. That analysis is by our own code. There is no spin–orbit coupling, dispersion term, vibrational entropy or narrowing of the gap by vibrations.", "lab_check": {"result": "This kind missed most of the marks that were set before it was compared with measurements. Only its levels passed. The figures are HSE06's, mostly for Si, Ge and GaN, and no gate oxide or silicon nitride was checked.", "levels": "Passed in HSE06 and DD-r²SCAN, and missed in the other two. 55 of 57 were found, and missed by 0.13 eV on average (10% of the gap), and by up to 0.67. DD-r²SCAN's missed by 0.13, HISS's by 0.18 and r²SCAN's by 0.28. Differences within a host missed by 0.14 eV, which is 90% of their mean size, though those over 0.2 eV had the right sign in 93% of pairs. The only three in oxides (Ga₂O₃ and ZnO) were all about 0.4 eV too shallow (34 to 71% of their depth). HSE06's gaps of GaN and AlN are 8% too narrow, and the other hybrids' 5 to 16% too wide. Oxides' gaps may be further off.", "relaxation_energies": "Missed. 20 were too large by 0.17 eV on average (53% of the measured mean), as an offset and not a factor, and the other hybrids' were larger still. In GaN about 0.07 eV of that comes from how the measured ones are defined. Changes within a host were good to 28%, and those over 0.1 eV had the right sign in 96% of pairs. Ten phonon energies were 37% too low, largely as they leave out the ions beyond the cell.", "light": "Missed. All 16 energies were too low, by 0.45 eV on average (17%; DD-r²SCAN's missed by 12% and HISS's by 11%) and by up to 1.3 in ZnO, though changes over 0.2 eV within a host all had the right sign. Ten widths in GaN were within 11% on average, but their order was unreliable.", "cross_sections": "Missed badly. 30 of 44 got a value. The 16 that release under three times their relaxation energy were off by a median factor of 10, and by up to 10⁵. The other 14 were off by a median factor of about 6,000, and by up to 10¹⁰ or more, nearly all too low, as were all 7 at attractive centres.", "barriers": "Missed. The cross-sections' own had a value for only 11, which missed by 0.02 eV on average, or as much as their size. Of the 16 classical barriers on the curves, 8 were under 0.1 eV, and the rest were 0.12 to 2.3 eV. So a high barrier or a small cross-section here doesn't show that the real capture is slow."}, "known_error": "A random sample, of 69 levels of 25 defects, was repeated in HSE06 in a cell about twice as large, at one k-point. In gaps over 2 eV the levels moved by 0.3% of the gap on average, the relaxation energies by 1.5% of their mean and the barriers by 5% of theirs. In narrower gaps those were 1.3%, 7% and 27%, the last mostly in a few cases. Cross-sections typically moved under twofold, but at worst by over 10⁵ (in Ge). By the later, fuller set of those repeats, about one in nine distances between the minima, and one in seven Huang–Rhys factors, moved by 10% or more. Searching 26 crossings in all coordinates changed their barriers by about 20% of their mean, and lowered 5 by over 0.1 eV. In a small cell, VASP's HSE06 repeated 172 sums of the two relaxation energies to 0.3% of their mean in the wider gaps, and to 0.5% in the narrower. In one more it ended in another electronic state, and was 55% higher. A barrier that rests on an extended curve is rough. Searching 61 defects again, with three times the random moves, found a lower state at 7 of their 183 stable charges (4%).", "definitions": "Q is the mass-weighted distance along the straight line from the higher charge's minimum (x = 0) to the lower's (x = 1). A charge's relaxation energy is its energy at the other's structure above its own minimum. Its phonon energy is from the cell's curvature along Q about that minimum, and its Huang–Rhys factor counts the phonons in its relaxation. A barrier on the curves is the least classical energy at which the two states meet, with the carrier at its band's edge. Tunnelling or a crossing off the line can make a real activation energy far lower, and a repulsive centre's field adds to it. Marcus's is (released − λ)²/4λ, for the mean relaxation energy λ, where the two are within twofold. A capture is inverted if it releases more than the final charge's relaxation energy. Light's energies are vertical ones, between the level and that band's edge. They're given where they lie in the gap and both charges keep the carrier on the defect, and don't show that it glows. A width is at half height, for a Gaussian. It takes one vibration along the line for all those in the cell, and so is narrower than they would give wherever soft and stiff ones both take part. A cross-section is for direct capture by many phonons alone, into one final structure, and is the coefficient over √(3kT/m), with the density-of-states mass. It leaves out capture through excited or hydrogen-like states, other vibrations, Auger capture and light, so a real one can be far larger. The carrier is taken to be in its band, though many oxides trap holes by themselves. A host's atom between the sites, with an empty site beside it, has sometimes just swung aside by about 1 Å, with its bonds whole. A small v is a vacancy.", "notes_with_values_in_HSE06_unless_they_name_another_method": ["In this host HSE06 traps a hole with no defect, about 0.24 eV from its band's edge. So a defect binds one only by as much as its level is deeper than that.", "Some of these results are doubtful; see the notes after them."], "band_gap_eV": {"HSE06": 4.21, "DD-r²SCAN": 5.54, "HISS": 5.39, "r²SCAN": 3.02}, "level_above_valence_band_eV": {"HSE06": 2.36, "DD-r²SCAN": 3.15, "HISS": 3.04, "r²SCAN": 1.51}, "distance_between_the_minima_u½Å": {"HSE06": 3.16, "DD-r²SCAN": 3.28, "HISS": 3.32, "r²SCAN": 3.04}, "longest_move_of_an_atom_Å": {"HSE06": 0.24, "DD-r²SCAN": 0.25, "HISS": 0.25, "r²SCAN": 0.23}, "part_of_each_relaxation_energy_from_ions_beyond_the_cell_eV": 0.3, "states": [{"charge": 0, "net_spin_μB": 1, "structure_in_HSE06": "One Be lies 0.82 Å from a 6-fold site of Ga, with 3 O at 1.57 to 1.60 Å. A 3-fold site of O is empty, 2.58 Å from the Be.", "relaxation_energy_eV": {"HSE06": 1.25, "DD-r²SCAN": 1.37, "HISS": 1.44, "r²SCAN": 1.08}, "phonon_energy_meV": {"HSE06": 27, "DD-r²SCAN": 27, "HISS": 28, "r²SCAN": 26}, "Huang_Rhys_factor": {"HSE06": 39.0, "DD-r²SCAN": 43.0, "HISS": 45.0, "r²SCAN": 34.0}}, {"charge": -1, "net_spin_μB": 0, "structure_in_HSE06": "One Be lies 0.82 Å from a 6-fold site of Ga, with 3 O at 1.57 to 1.60 Å. A 3-fold site of O is empty, 2.58 Å from the Be. Of the host's other atoms, these have drawn together: Ga–Ga from 3.04 to 2.45 Å.", "relaxation_energy_eV": {"HSE06": 1.41, "DD-r²SCAN": 1.52, "HISS": 1.6, "r²SCAN": 1.28}, "phonon_energy_meV": {"HSE06": 34, "DD-r²SCAN": 34, "HISS": 35, "r²SCAN": 33}, "Huang_Rhys_factor": {"HSE06": 37.0, "DD-r²SCAN": 39.0, "HISS": 41.0, "r²SCAN": 33.0}}], "electron_capture": {"reaction": "Be_Ga–v_O(0) + e⁻ → Be_Ga–v_O(-1)", "centre": "neutral", "energy_released_eV": {"HSE06": 1.85, "DD-r²SCAN": 2.39, "HISS": 2.35, "r²SCAN": 1.52}, "barrier_on_the_curves_eV": {"HSE06": 0.04, "HISS": 0.09, "r²SCAN": 0.01}, "Marcus's_barrier_eV": {"HSE06": 0.05, "DD-r²SCAN": 0.15, "HISS": 0.11, "r²SCAN": 0.02}, "emitted_light_eV": {"HSE06": 0.44, "DD-r²SCAN": 0.87, "HISS": 0.75, "r²SCAN": 0.24}, "its_width_at_0_K_eV": {"DD-r²SCAN": 0.56, "HISS": 0.58}, "absorbed_light_that_frees_the_carrier_eV": {"HSE06": 3.1, "DD-r²SCAN": 3.76, "HISS": 3.79, "r²SCAN": 2.6}, "direct_multiphonon_cross_section_at_300_K_cm²": {"HSE06": 5.5e-14, "DD-r²SCAN": 4.3e-15, "HISS": 1.2e-14, "r²SCAN": 1e-13}, "its_range_among_the_hybrids_in_decades": 1.1, "in_HSE06": {"coupling_eV_per_u½Å": 0.11, "coupling_taken_at": "Be_Ga–v_O(-1)", "Sommerfeld_factor_at_300_K": 1.0, "coefficient_at_300_K_cm³_per_s": 1.2e-06, "cross_section_cm²": {"150 K": 5.6e-14, "450 K": 5.4e-14}, "its_activation_energy_near_300_K_eV": 0.0}}, "hole_capture": {"reaction": "Be_Ga–v_O(-1) + h⁺ → Be_Ga–v_O(0)", "centre": "attractive", "energy_released_eV": {"HSE06": 2.36, "DD-r²SCAN": 3.15, "HISS": 3.04, "r²SCAN": 1.51}, "barrier_rests_on_an_extended_curve_in": "HSE06 and r²SCAN", "barrier_on_the_curves_eV": {"r²SCAN": 0.06}, "Marcus's_barrier_eV": {"HSE06": 0.2, "DD-r²SCAN": 0.5, "HISS": 0.38, "r²SCAN": 0.02}, "emitted_light_eV": {"HSE06": 1.11, "DD-r²SCAN": 1.78, "HISS": 1.6, "r²SCAN": 0.42}, "its_width_at_0_K_eV": {"HSE06": 0.51, "DD-r²SCAN": 0.54, "HISS": 0.55}, "absorbed_light_that_frees_the_carrier_eV": {"HSE06": 3.77, "DD-r²SCAN": 4.67, "HISS": 4.64, "r²SCAN": 2.78}, "doubts_on_the_cross_section": "An attractive centre often captures much faster through its hydrogen-like states. A value over 1.1e-14 cm² passes what s-wave scattering allows at 300 K, so it only shows that the capture is very fast.", "direct_multiphonon_cross_section_at_300_K_cm²": {"HSE06": 4.1e-17, "DD-r²SCAN": 3.8e-21, "HISS": 1.2e-19, "r²SCAN": 2.3e-14}, "its_range_among_the_hybrids_in_decades": 4.0, "in_HSE06": {"coupling_eV_per_u½Å": 0.0085, "coupling_taken_at": "Be_Ga–v_O(0)", "Sommerfeld_factor_at_300_K": 28.0, "coefficient_at_300_K_cm³_per_s": 2.5e-10, "cross_section_cm²": {"150 K": 2.2e-17, "450 K": 9.9e-17}, "its_activation_energy_near_300_K_eV": 0.05}}, "agreement_between_methods": {"the_level_lies": {"in the gap's upper half": "HSE06, DD-r²SCAN and HISS", "in the gap's lower half": "r²SCAN"}, "the_lower_barrier_on_the_curves_is": {"the electron's": "HSE06, DD-r²SCAN and HISS", "neither, within 0.05 eV or both too high": "r²SCAN"}, "the_electron's_capture_is": {"inverted": "HSE06, DD-r²SCAN, HISS and r²SCAN"}, "the_hole's_capture_is": {"inverted": "HSE06, DD-r²SCAN, HISS and r²SCAN"}, "range_of_λ_among_the_hybrids_as_percent_of_its_mean": 13}, "atoms_in_HSE06": {"orbital_that_takes_the_carrier": "By Löwdin's projections at x = 0.5 and one k-point, which can make like atoms differ, it has 28% on Ga1 (mostly p), 28% on Ga2 (mostly p), 6% on O4 (mostly p), 6% on O5 (mostly p), 5% on O6 (mostly p) and 5% on O7 (mostly p), and 5% on the half of the atoms that is furthest from the defect.", "bonds_and_near_distances_that_change_most_Å_from_0_to_-1": ["Ga2–Ga1 2.851 → 2.453", "Ga2–Be1 3.907 → 3.725", "Ga1–Be1 3.901 → 3.723", "Ga2–O6 1.850 → 1.947", "Ga1–O7 1.851 → 1.947", "Ga2–O5 1.820 → 1.894", "Ga1–O4 1.820 → 1.892", "O7–Ga4 2.102 → 2.041"], "shortest_distances_between_a_vacancy's_neighbours_Å": ["Ga–Ga 2.85 → 2.45 (3.04 in the perfect crystal)", "Ga–Be 3.90 → 3.72 (3.33 in the perfect crystal)", "Ga–Be 3.91 → 3.73 (3.33 in the perfect crystal)"], "columns": "atom | place at x = 0, in Å from the defect's middle | move to x = 1, in Å | moments at x = 0 and 1, in μB | Bader charges likewise", "nearest_atoms": ["Be1 | 1.29 0.00 -0.07 | 0.00 0.00 0.00 | 0.01 0.00 | 1.75 1.75", "O1 | 0.94 1.38 -0.75 | 0.03 0.00 -0.01 | 0.01 0.00 | -1.48 -1.48", "O2 | 0.94 -1.38 -0.75 | 0.03 0.00 -0.01 | 0.01 0.00 | -1.48 -1.48", "O3 | 2.50 0.00 0.96 | 0.00 0.00 0.00 | 0.00 0.00 | -1.47 -1.47", "Ga1 | -2.34 1.42 -0.23 | 0.12 -0.20 0.03 | 0.29 0.00 | 1.61 1.36", "Ga2 | -2.35 -1.43 -0.24 | 0.12 0.20 0.03 | 0.29 0.00 | 1.61 1.36", "O4 | -2.74 1.49 -2.01 | -0.01 0.02 0.01 | 0.06 0.00 | -1.32 -1.35", "O5 | -2.74 -1.50 -2.01 | -0.01 -0.01 0.01 | 0.06 0.00 | -1.32 -1.35", "O6 | -3.63 -1.50 1.09 | -0.01 -0.03 0.01 | 0.06 0.00 | -1.33 -1.35", "O7 | -3.63 1.51 1.09 | -0.01 0.02 0.01 | 0.05 0.00 | -1.33 -1.35", "Ga3 | -2.26 -4.49 -0.21 | 0.00 0.07 0.01 | 0.00 0.00 | 1.98 1.98", "Ga4 | -3.79 3.05 2.51 | 0.00 -0.03 -0.03 | 0.00 0.00 | 2.05 2.05"]}, "curves_in_HSE06": {"columns": "x | Q in u½Å | the cell's energy in eV above its own minimum, of Be_Ga–v_O(0) | of Be_Ga–v_O(-1). Brackets mark a point that the curve leaves out, as one charge's electrons are changing their state there or before it, and a dash one that wasn't obtained.", "points": ["-2.08 | -6.59 | 2.176 | –", "-1.37 | -4.34 | 1.332 | (3.820)", "-0.86 | -2.71 | 0.575 | (2.931)", "-0.39 | -1.25 | 0.129 | 1.946", "0.00 | 0.00 | 0.000 | 1.113", "0.25 | 0.79 | 0.056 | 0.663", "0.50 | 1.58 | 0.228 | 0.310", "0.75 | 2.37 | 0.525 | 0.082", "1.00 | 3.16 | 0.952 | 0.000", "1.33 | 4.22 | 1.731 | 0.163", "1.63 | 5.16 | (2.635) | 0.626", "1.92 | 6.07 | (3.574) | 1.432", "2.20 | 6.95 | – | 2.642"]}, "host_crystal": {"primitive_cell_Å": ["0.0000 3.0398 0.0000", "-1.3888 0.0000 5.6410", "6.1283 -1.5199 0.0022"], "supercell_matrix": [[-2, -2, -1], [-4, 1, 0], [1, -1, -2]], "nearest_image_Å": 12.6, "means_over_directions_in_r²SCAN": {"optical_permittivity": 3.78, "static_permittivity": 11.0, "mean_longitudinal_optical_phonon_meV": 80}, "masses_of_one_band_and_valley_in_HSE06": {"electron": {"density_of_states": 0.27, "harmonic_mean": 0.27}, "hole": {"density_of_states": 3.7, "harmonic_mean": 3.6}}}, "notes_on_the_results": {"notes_with_values_in_HSE06_unless_they_name_another_method": ["This Be_Ga–v_O(0) lies 0.60 eV above the lowest that was found at that charge, which lies on site 1 of Ga's 2 kinds (4 O at a mean 1.84 Å in the crystal) and site 1 of O's 3 kinds (3 Ga at a mean 1.91 Å in the crystal). The level between the two charges' lowest states, which needs a change of site, is at 2.96 eV from the valence band's edge.", "Be_Ga–v_O(0) is never the lowest charge (a negative U), by at least 0.61 eV: +1 and -1 are equal at 3.57 eV from the valence band's edge, though their lowest states and its own aren't all on one kind of site."]}, "run_times": ["HSE06 relaxation and search for lower electronic states in our DFT code, 4 runs (169 atoms): 22 to 34 s each on one H100.", "HSE06 in our DFT code: both charges' relaxations, the points of both curves, and the searches for lower electronic states (169 atoms): 202 s on one H100.", "HSE06 relaxation of the perfect supercell, and band edges in the primitive cell, in our DFT code (170 atoms): 19 s on one H200.", "HSE06 electron–phonon couplings with the band edges in our DFT code (169 atoms): 160 s on one H100.", "DD-r²SCAN in our DFT code: both charges' relaxations, the points of both curves, and the searches for lower electronic states (169 atoms): 257 s on one H100.", "DD-r²SCAN relaxation of the perfect supercell, and band edges in the primitive cell, in our DFT code (170 atoms): 17 s on one H200.", "HISS in our DFT code: both charges' relaxations, the points of both curves, and the searches for lower electronic states (169 atoms): 247 s on one H100.", "HISS relaxation of the perfect supercell, and band edges in the primitive cell, in our DFT code (170 atoms): 51 s on one H200.", "r²SCAN in our DFT code: both charges' relaxations, the points of both curves, and the searches for lower electronic states (169 atoms): 869 s on 32 vCPUs (Intel Xeon 6975P-C).", "r²SCAN relaxation of the perfect supercell, and band edges in the primitive cell, in our DFT code (170 atoms): 20 s on 32 vCPUs (AMD EPYC)."]}